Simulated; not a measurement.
{"formula": "Mn2PtSb6", "space_group": "P-31m", "property": "magnetocrystalline anisotropy and orbital moments", "method": {"name": "r²SCAN with spin–orbit coupling, in the projected form, by second variation, summed by tetrahedra", "program": "dft", "known_error": "On 20 ferromagnetic metals in our tests, given their measured structures and orders, it had the measured easy direction for 16 and the anisotropy constant within a factor of two for 10, but another order can reverse its sign. r²SCAN has no unique form for spins that can tilt. On 60 random magnets with small cells, in the DFT code but with smearing, older PAW data and coarser k-meshes, the spin–orbit part in its multicollinear form, which we trust less, differed from the projected form's by a median of 21%, and had the other sign for 6. In the projected form, second variation came within 10% of self-consistent runs for 56 of the 58 of those that had both."}, "notes": ["These values belong to the calculated collinear order, which may well not be the real one, and another order would have others.", "With so heavy an element, second variation can be a third off a self-consistent result.", "The anisotropy is for 0 K, and includes the dipolar energy. We haven't tested the orbital moments against measurements.", "The remaining notes are on the crystal's structure and ground state.", "r²SCAN can give a metal moments that are too large, or that the real one lacks, and can choose the wrong order."], "values": {"anisotropy_constant_MJ_per_m3": 0.46, "anisotropy_energy_meV_per_magnetic_atom": 0.31, "easy_axis": "c", "direction_is_clear_of_the_k_point_error": true, "orbital_moments_μB": {"spins along c": {"Mn": 0.025, "Sb": 0.003}, "spins along [1 −1 0]": {"Mn": 0.032, "Sb": 0.002}}}, "structure": {"cell": {"a": 6.813, "c": 5.404}, "sites": [["Mn", "2c", "1/3", "2/3", 0], ["Pt", "1b", 0, 0, 0.5], ["Sb", "6k", 0.3595, 0, 0.283]], "relaxed_in": "r²SCAN", "starting_structure": "a calculated one from the Alexandria database"}, "ground_state": {"method": "r²SCAN", "program": "dft", "energy_above_hull_meV_per_atom": 137, "magnetic_order": "antiferromagnetic"}, "notes_on_the_results": {"notes": ["In the calculated order, spins are parallel out to 3.93 Å, and opposed in all of the Mn–Mn pairs at 5.40 Å and in all at 6.68 Å. The real crystal's pattern can be another.", "Spin–orbit coupling is added to the collinear state by second variation. In r²SCAN the spin moments within atomic spheres are Mn ±3.37, Sb ±0.09 μB.", "The easy axis is c. Spins at right angles to it, along [1 −1 0], cost 0.315 meV per magnetic atom more, so K = 0.46 MJ/m³, to within about 0.03 from the k-points and how they are summed.", "In meV per magnetic atom, the energy along [1 −1 0] less that along c is made of +0.346 from spin–orbit coupling in second variation with smearing, +0.017 from removing the smearing and −0.048 from the dipolar fields between the atoms (without a sample's shape). Half the change in each element's spin–orbit energy is Mn +0.074, Pt +0.238, Sb +0.019. That splits what two elements cause together equally between them, and would add up to the first part if second order were exact.", "Orbital moments are means over a site's atoms, projected on orthogonalised (Löwdin) atomic orbitals, in second variation, and positive where parallel to the atom's spin.", "The dipolar part is summed over the spin density of the run without spin–orbit coupling. It leaves out each atom's field on itself, taking an atom to be all the points that lie nearest to it. With touching spheres as the atoms, it would be −0.050 meV per magnetic atom, in place of −0.048.", "In its projected form, r²SCAN sees the spin density only along the direction that is being tested, so a tilt of the spins away from that direction has no exchange field.", "The finest k-mesh has 1,152 points. The directions' energies are summed on it by tetrahedra, which have no smearing but converge more slowly with the k-mesh. The density, the spin and orbital moments and the elements' shares have a Gaussian smearing of 0.1 eV. The PAW data and the cutoff, of 627 eV, are the defaults of the DFT code."]}, "run_times": {"this_property": ["r²SCAN single point (18 atoms, 144 k-points, spin-polarised): 64 s on 8 vCPUs (Intel Xeon).", "NumPy and SciPy, dipolar sum over the spin density: 20 s on 8 vCPUs (Intel Xeon).", "r²SCAN single point with force-theorem magnetic anisotropy, continued from the converged state (18 atoms, 144 k-points, 1,152-point k-mesh for the non-self-consistent bands, spin-polarised): 7.8 min on 8 vCPUs (Intel Xeon).", "Together these used 74 vCPU-minutes."]}}